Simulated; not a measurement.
{"material": "Fm-3m PtSn₂(111) on P-31m Ta₂N(0001)", "family": "joints between two conductors", "design": {"substrate": "Ta2N", "film": "PtSn2", "fit": 1}, "method": "One abrupt interface between two stoichiometric slabs in vacuum, at 0 K, with the film strained to the substrate. Each crystal was relaxed beforehand in r²SCAN+rVV10 in VASP. The learned potential PET-MAD ranked its faces and endings, and with D3 chose the arrangement, and but for a ferromagnet set the film's thinning and inner displacements and each slab's far face, which DFT holds as they are. r²SCAN+rVV10 in our DFT code (PAW, 480 eV, dipole correction) relaxed up to 6 Å on each side of the interface, and the same atoms of each slab alone, for up to three pairs of endings. The values are those of the pair with the highest work of separation less what its two cuts cost in the potential.", "check_against_measurements": {"summary": "The works were compared with published values for 30 pairs. The 6 pairs of solid elements, whose values rest on estimated surface energies, were 0.27 J/m² off (root mean square), but the 24 of a metal on a carbide, nitride or boride, mostly measured as liquid drops and then raised by 28% (the median by which the solid metals' calculated surface energies exceed their liquids' measured surface tensions), were 1.3 J/m² too high on average, and their differences hardly beat predicting none (1.15 against 1.26 J/m²). The work functions of 41 faces, nearly all of elements, were 0.31 eV off, and 0.11 eV too low on average. Works between other compounds, and the distance, are unchecked. About a fifth of the library was added after this comparison: most of its magnets, ordered alloys and semimetals, every crystal of over 24 atoms, and those with Pr, Nd or a noble gas.", "properties": {"work of separation": {"bar": "missed, with an error in a change of 1.18 J/m², against a bar of 0.45 and 1.44 for predicting no change", "least_change_taken_as_resolved": "1.45 J/m²"}, "contact potential": {"bar": "missed, with an error in a change of 0.41 eV, against a bar of 0.30 and 0.82 for predicting no change", "least_change_taken_as_resolved": "0.45 eV"}}}, "known_limit": "Where a line on other endings gives only their values, their warnings weren't printed. Such an ending may have a field, charge in its bands, next to no gap or rearranged atoms, as about half of those in a test of junctions did.", "warnings": ["Nothing tests whether the two crystals would react, or whether this interface could be grown. Other faces, endings or oxygen contents can give very different values."], "caution": "Some of these results are doubtful; see the notes after them.", "substrate": {"formula": "Ta2N", "space_group": "P-31m", "lattice_lengths_A": [5.279, 5.279, 4.923], "face": "(0001)", "cells_in_the_ending": 1, "outer_planes_before_relaxing": "Ta₃, N at 1.2 Å, Ta₃ at 2.4 Å", "bare_work_function_eV": 4.92}, "film": {"formula": "PtSn2", "space_group": "Fm-3m", "lattice_lengths_A": [6.455, 6.455, 6.455], "face": "(111)", "cells_in_the_ending": 1, "outer_planes_before_relaxing": "Sn, Pt at 0.9 Å, Sn at 1.9 Å", "bare_work_function_eV": 4.32}, "fit": "4 cells of PtSn₂(111) on 3 of Ta₂N(0001), with [1-10] along [1-100], in 72.4 Å² and 129 atoms; the film is strained by +0.2% and +0.2% in the plane and −0.1% along its normal", "values": {"work_of_separation_J_per_m2": 2.74, "shortest_distance_across_A": 2.65, "contact_potential_eV": -0.61}, "standard_errors": {}, "definitions": {"work_of_separation_J_per_m2": "The energy to part the interface into two relaxed slabs, with the film still strained.", "shortest_distance_across_A": "The shortest distance between an atom of the substrate and one of the film.", "contact_potential_eV": "The film's work function less the substrate's, on the bare faces that join."}, "search": ["the learned potential PET-MAD, with D3's dispersion, relaxed 48 placings of 3 pairs of endings, and has a work of separation of 3.01 J/m² for this one", "Ta₂N ends, before relaxing and in one cell of its face, in Ta₃, N at 1.2 Å, Ta₃ at 2.4 Å", "PtSn₂ ends, before relaxing and in one cell of its face, in Sn, Pt at 0.9 Å, Sn at 1.9 Å"], "other_endings": ["in the same DFT with Ta₂N ending in N, Ta₃ at 1.2 Å, N at 2.5 Å, which ranks 1.00 J/m² behind: contact potential −0.52 eV and work of separation 1.50 J/m²"], "bonding": "shortest distance across 2.65 Å (Pt–Ta, the film's atom first); contacts within 1.17 times their covalent radii and 0.7 Å of both atoms' shortest: Pt–Ta 15.2 per nm² at 2.65–3.40 Å, Sn–Ta 15.2 per nm² at 2.75–3.36 Å", "structure": {"cell_A": [[0.0, 9.144, 0.0], [-7.919, -4.572, 0.0], [0.0, 0.0, 43.2]], "symbols": "N N Ta Ta Ta N Ta Ta Ta N N Ta Ta Ta N Ta Ta Ta N N Ta Ta Ta N Ta Ta Ta N N Ta Ta Ta N Ta Ta Ta N N Ta Ta Ta N Ta Ta Ta N N Ta Ta Ta N Ta Ta Ta N N Ta Ta Ta N Ta Ta Ta N N Ta Ta Ta N Ta Ta Ta N N Ta Ta Ta N Ta Ta Ta Sn Pt Sn Sn Pt Sn Sn Pt Sn Sn Pt Sn Sn Pt Sn Sn Pt Sn Sn Pt Sn Sn Pt Sn Sn Pt Sn Sn Pt Sn Sn Pt Sn Sn Pt Sn Sn Pt Sn Sn Pt Sn Sn Pt Sn Sn Pt Sn", "substrate_atoms": 81, "positions_from_the_learned_potential_A": [[-2.64, 1.53, 7.35], [-5.28, 3.05, 7.35], [-6.12, 4.57, 8.3], [-6.18, 1.56, 8.3], [-3.54, 3.02, 8.3], [-5.28, 0.0, 9.53], [-4.4, 4.57, 10.71], [-7.04, 3.04, 10.71], [-4.4, 1.53, 10.72], [-2.64, 1.53, 11.95], [-5.28, 3.05, 11.95], [-6.16, 4.57, 13.21], [-6.16, 1.52, 13.21], [-3.52, 3.05, 13.21], [-5.28, 0.0, 14.42], [-4.4, 4.57, 15.62], [-7.05, 3.05, 15.63], [-4.4, 1.52, 15.63], [-2.64, 1.55, 16.88], [-5.27, 3.04, 16.86], [-6.18, 4.57, 18.06], [-6.16, 1.49, 18.09], [-3.54, 3.08, 18.18], [-5.22, -0.01, 19.3], [-4.21, 4.53, 20.87], [-6.86, 3.02, 20.44], [-4.21, 1.49, 20.44], [-5.28, -3.05, 7.35], [-7.92, -1.53, 7.35], [-0.84, 4.57, 8.3], [-0.9, 1.56, 8.3], [-6.18, -1.55, 8.3], [-7.92, -4.57, 9.53], [-7.04, -0.0, 10.71], [-1.76, 3.04, 10.71], [-7.04, -3.05, 10.72], [-5.28, -3.05, 11.95], [-0.0, 3.05, 11.95], [-0.88, 4.57, 13.21], [-0.88, 1.52, 13.21], [-6.16, -1.52, 13.21], [0.0, 0.0, 14.42], [-7.04, -0.01, 15.62], [-1.77, 3.05, 15.63], [-7.05, -3.05, 15.64], [-5.28, -3.03, 16.88], [-0.02, 3.03, 16.87], [-0.94, 4.58, 18.06], [-0.9, 1.5, 18.16], [-6.2, -1.52, 18.16], [-7.88, 4.59, 19.34], [-6.93, 0.24, 20.57], [-1.45, 3.06, 20.46], [-6.81, -3.06, 20.5], [-7.92, 1.53, 7.35], [-2.64, 7.62, 7.35], [-3.48, 0.0, 8.3], [-3.54, 6.13, 8.3], [-0.9, 7.59, 8.3], [-2.64, 4.58, 9.53], [-1.76, -0.0, 10.71], [-4.4, -1.53, 10.71], [-1.76, 6.1, 10.72], [-7.92, 1.53, 11.95], [-2.64, -1.52, 11.95], [-3.52, 0.0, 13.21], [-3.52, 6.1, 13.21], [-0.88, 7.62, 13.21], [-2.64, 4.57, 14.42], [-1.76, -0.0, 15.63], [-4.41, -1.53, 15.64], [-1.77, 6.09, 15.64], [-0.0, 6.11, 16.87], [-2.64, 7.59, 16.88], [-3.53, -0.01, 18.06], [-3.57, 6.08, 18.19], [-0.89, 7.64, 18.14], [-2.63, 4.57, 19.4], [-1.6, -0.03, 20.78], [-4.33, -1.53, 20.51], [-1.55, 6.13, 20.41], [-0.33, 6.45, 35.85], [-1.64, 4.17, 34.75], [-6.92, -0.4, 33.97], [-1.64, 4.18, 32.05], [-6.92, -0.4, 31.14], [-0.32, 6.46, 30.21], [-6.92, -0.4, 28.34], [-0.29, 6.44, 27.41], [-1.69, 4.3, 26.4], [-0.04, 6.34, 24.27], [-1.82, 4.58, 22.73], [-7.22, -1.2, 22.82], [-0.33, 1.88, 35.85], [-1.64, -0.4, 34.75], [-6.92, 4.17, 33.97], [-1.64, -0.4, 32.05], [-6.92, 4.17, 31.14], [-0.32, 1.89, 30.21], [-6.92, 4.18, 28.34], [-0.29, 1.87, 27.59], [-1.67, -0.46, 26.62], [-0.42, 2.09, 24.98], [-1.62, -0.06, 24.05], [-7.16, 4.44, 22.86], [-4.29, 4.17, 35.85], [-5.6, 1.88, 34.75], [-2.96, 1.88, 33.97], [-5.6, 1.89, 32.05], [-2.96, 1.89, 31.14], [-4.28, 4.17, 30.21], [-2.96, 1.89, 28.34], [-4.28, 4.19, 27.35], [-5.6, 1.93, 26.44], [-4.15, 4.18, 24.36], [-5.49, 2.26, 22.76], [-2.74, 1.98, 22.78], [-4.29, -0.4, 35.85], [-5.6, -2.69, 34.75], [-2.96, 6.46, 33.97], [-5.6, -2.68, 32.05], [-2.96, 6.46, 31.14], [-4.28, -0.4, 30.21], [-2.96, 6.46, 28.34], [-4.32, -0.4, 27.41], [-5.51, -2.68, 26.28], [-4.5, -0.15, 24.42], [-5.17, -2.9, 22.95], [-2.69, 7.09, 22.79]], "relaxed_positions_A": [[-2.64, 1.53, 7.35], [-5.28, 3.05, 7.35], [-6.12, 4.57, 8.3], [-6.18, 1.56, 8.3], [-3.54, 3.02, 8.3], [-5.28, 0.0, 9.53], [-4.4, 4.57, 10.71], [-7.04, 3.04, 10.71], [-4.4, 1.53, 10.72], [-2.64, 1.53, 11.95], [-5.28, 3.05, 11.95], [-6.16, 4.57, 13.21], [-6.16, 1.52, 13.21], [-3.52, 3.05, 13.21], [-5.28, 0.0, 14.42], [-4.41, 4.56, 15.63], [-7.05, 3.05, 15.64], [-4.42, 1.53, 15.64], [-2.65, 1.54, 16.86], [-5.29, 3.04, 16.89], [-6.16, 4.57, 18.12], [-6.18, 1.5, 18.14], [-3.54, 3.06, 18.14], [-5.25, -0.01, 19.32], [-4.26, 4.56, 20.73], [-6.97, 2.96, 20.43], [-4.19, 1.47, 20.44], [-5.28, -3.05, 7.35], [-7.92, -1.53, 7.35], [-0.84, 4.57, 8.3], [-0.9, 1.56, 8.3], [-6.18, -1.55, 8.3], [-7.92, -4.57, 9.53], [-7.04, -0.0, 10.71], [-1.76, 3.04, 10.71], [-7.04, -3.05, 10.72], [-5.28, -3.05, 11.95], [-0.0, 3.05, 11.95], [-0.88, 4.57, 13.21], [-0.88, 1.52, 13.21], [-6.16, -1.52, 13.21], [0.0, 0.0, 14.42], [-7.05, -0.0, 15.62], [-1.78, 3.05, 15.64], [-7.05, -3.05, 15.64], [-5.29, -3.05, 16.89], [-0.0, 3.03, 16.88], [-0.9, 4.56, 18.08], [-0.92, 1.5, 18.13], [-6.18, -1.52, 18.14], [-7.92, 4.57, 19.33], [-6.97, -0.0, 20.67], [-1.55, 3.03, 20.48], [-7.01, -2.97, 20.44], [-7.92, 1.53, 7.35], [-2.64, 7.62, 7.35], [-3.48, 0.0, 8.3], [-3.54, 6.13, 8.3], [-0.9, 7.59, 8.3], [-2.64, 4.58, 9.53], [-1.76, -0.0, 10.71], [-4.4, -1.53, 10.71], [-1.76, 6.1, 10.72], [-7.92, 1.53, 11.95], [-2.64, -1.52, 11.95], [-3.52, 0.0, 13.21], [-3.52, 6.1, 13.21], [-0.88, 7.62, 13.21], [-2.64, 4.57, 14.42], [-1.77, -0.0, 15.61], [-4.42, -1.53, 15.63], [-1.78, 6.1, 15.63], [-0.01, 6.1, 16.88], [-2.65, 7.6, 16.86], [-3.54, -0.01, 18.04], [-3.54, 6.07, 18.13], [-0.91, 7.64, 18.13], [-2.63, 4.56, 19.36], [-1.64, -0.02, 20.77], [-4.2, -1.51, 20.43], [-1.52, 6.08, 20.42], [-0.32, 6.61, 36.07], [-1.64, 4.33, 34.97], [-6.91, -0.24, 34.2], [-1.64, 4.33, 32.27], [-6.91, -0.24, 31.36], [-0.32, 6.62, 30.43], [-6.92, -0.24, 28.56], [-0.32, 6.59, 27.67], [-1.76, 4.38, 26.59], [-0.2, 6.72, 24.79], [-1.73, 4.55, 22.75], [-6.85, -0.19, 23.41], [-0.32, 2.04, 36.07], [-1.64, -0.25, 34.97], [-6.91, 4.33, 34.2], [-1.64, -0.24, 32.27], [-6.91, 4.33, 31.36], [-0.32, 2.05, 30.43], [-6.92, 4.33, 28.56], [-0.3, 2.07, 27.72], [-1.63, -0.23, 26.82], [-0.26, 2.24, 24.94], [-1.6, -0.05, 24.17], [-7.2, 4.54, 22.82], [-4.28, 4.32, 36.07], [-5.6, 2.04, 34.97], [-2.95, 2.04, 34.2], [-5.6, 2.05, 32.27], [-2.96, 2.05, 31.36], [-4.28, 4.33, 30.43], [-2.96, 2.05, 28.56], [-4.28, 4.33, 27.76], [-5.55, 2.15, 26.64], [-4.24, 4.51, 24.09], [-5.49, 2.35, 22.6], [-2.76, 1.99, 22.88], [-4.28, -0.25, 36.07], [-5.6, -2.53, 34.97], [-2.95, 6.61, 34.2], [-5.6, -2.52, 32.27], [-2.96, 6.62, 31.36], [-4.28, -0.24, 30.43], [-2.96, 6.62, 28.56], [-4.3, -0.25, 27.69], [-5.51, -2.62, 26.59], [-4.3, -0.09, 24.87], [-5.4, -2.49, 22.57], [-2.7, 7.08, 22.82]], "largest_force_eV_per_A": 0.07}, "notes_on_the_results": {"warnings": ["The interface has rearranged, moving an atom of Pt in PtSn₂ by 1.4 Å. The work includes that, and another search could end elsewhere."]}, "run_times": ["structure search with the learned potential PET-MAD and D3 (129 atoms): 185 s on 16 vCPUs (Intel Xeon).", "r²SCAN+rVV10 relaxation of a slab in our DFT code, 5 runs (48 to 129 atoms): 71 to 2,328 s each on 16 vCPUs (AMD EPYC, Intel Xeon).", "r²SCAN+rVV10 single point of a slab in our DFT code, 5 runs (48 to 129 atoms): 37 to 662 s each on 16 vCPUs (AMD EPYC, Intel Xeon)."]}